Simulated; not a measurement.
{"formula": "Si2(CN2)N2", "space_group": "Aea2", "property": "point defect", "of": {"defect": "As on Si's site"}, "method": {"name": "HSE06 supercell at one k-point, with the atoms relaxed from where r²SCAN left them after a search in PBEsol, and corrected for its size, with r²SCAN's changes of energy in a larger supercell of 168 atoms", "program": "VASP 6.6.1, with our DFT code for the band gap and the permittivities, and pydefect 0.10.1 for the correction", "known_error": "Twenty donors' levels were 0.13 eV from measured ones on average, but the eight deeper than 0.1 eV were 0.3 off and the worst 1.2; it binds localised holes less deeply than our study in r²SCAN, by up to 2 eV in the widest gaps; those tests had no larger supercell and no relaxation in the hybrid."}, "notes": ["Charges from +1 to −3 were calculated, in a supercell of 84 atoms whose images lie 10.9 Å apart. There, at one mean-value k-point, away from Γ, VASP relaxed 26 defect structures with PBEsol, and then, with r²SCAN, the best at each charge that the defect held. A relaxation stops, often at its first step in the second functional, once it is predicted to gain under 4 meV more in the first or 8 meV in the second, and that gain is counted. One that runs out of steps may have up to 50 meV left. The size correction (after Kumagai and Oba) uses a static permittivity of 4.9 to 8.8 by axis.", "Only the nearest neighbours are listed, so longer bonds may be left out.", "The remaining notes are on the crystal's structure and ground state.", "The gap in r²SCAN is typically 20 to 30% too narrow, by our tests."], "caution": "Some of these results are doubtful; see the notes after them.", "values": {"host_band_gap_eV": 5.79, "stable_charges": null, "transition_levels": [{"charges": "+1/-1", "above_valence_band_eV": 2.6, "below_conduction_band_eV": 3.19}, {"charges": "-1/-3", "above_valence_band_eV": null, "below_conduction_band_eV": null}]}, "structure": {"cell": {"a": 5.469, "b": 13.925, "c": 4.85}, "sites": [["Si", "8b", 0.0971, 0.2023, 0], ["C", "4a", 0, 0, 0.0489], ["N", "8b", 0.0286, 0.0856, 0.0551], ["N", "8b", 0.1257, 0.2281, 0.6543]], "relaxed_in": "r²SCAN", "starting_structure": "a calculated one from the Materials Project"}, "ground_state": {"method": "r²SCAN", "program": "our DFT code", "energy_above_hull_meV_per_atom": 85, "magnetic_order": "none"}, "notes_on_the_results": {"notes": ["VASP then relaxed the perfect cell and six of the defect's structures in HSE06, on the same lattice. The perfect cell's atoms moved by up to 0.02 Å, which gained 0.03 eV, and the defect's structures were given the same moves beforehand. The valence-band top is the perfect cell's highest level, moved by r²SCAN's step from its k-point to the true top. The gap of 5.79 eV is HSE06's by our DFT code on r²SCAN's structure, plus the 0.02 eV by which relaxing widened it at the cell's k-point.", "The study in r²SCAN has these doubts. At a charge of −3, but for the move of the conduction-band bottom to HSE06's, electrons are bound hardly more deeply than in the perfect crystal, if at all, and may lie on the host. So that charge isn't counted. By this method a hole also traps itself in the perfect crystal, by 0.30 eV, so no more than the rest of its depth binds it to the defect. Whether a charge more negative than −1 is stable isn't known, since that turns on an energy that this method can't give. The hybrid started only from its structures, so a level beside a charge of −3 isn't settled here either.", "With r²SCAN, VASP also relaxed the states that are stable or nearly so in a larger supercell, of 168 atoms whose images lie 13.9 Å apart, and corrected them likewise. That changed their energies by +0.04 eV at +1, +0.01 eV at 0, +0.04 eV at −1, +0.14 eV at −2 and +0.13 eV at −3. HSE06 wasn't run in that cell, and its energies at those charges are given the same changes.", "As the Fermi level rises through the gap, the defect's charge seems to go from +1 to −1, then −3. (+1/−1) lies 2.60 eV above the valence-band top and 3.19 eV below the conduction-band bottom. It takes more than one electron at once (negative U), and there the charge 0 lies 0.28 eV higher. (−1/−3) isn't settled, and came out 5.32 eV above the valence-band top and 0.48 eV below the conduction-band bottom. It takes more than one electron at once (negative U), and there the charge −2 lies 0.12 eV higher.", "Counting from the valence-band top, the study from r²SCAN's energies, in HSE06's gap of 5.77 eV on r²SCAN's structure, has (+1/0) unsettled at 2.45 eV; (0/−1) at 2.60 eV; (−1/−3) at 5.23 eV. That study's energy at a charge of 0 isn't plain r²SCAN's, whose self-interaction tends to spread a carrier. The trapped hole's energy is taken from its orbital, as calculated in the same structure without that carrier. Not all of that study's levels are settled.", "At a charge of +1, it has 4 N at 1.77 Å, where Si had 4 N at 1.69 to 1.73 Å. At a charge of −1, it has 3 N at 1.91 Å, where Si had 4 N at 1.69 to 1.73 Å, and lies 0.4 Å off the site, and one N atom has moved 1.7 Å away from the defect's site. At a charge of −3, it has 2 N at 1.91 to 1.95 Å, where Si had 4 N at 1.69 to 1.73 Å, and lies 1.1 Å off the site, and one N atom has moved 2.2 Å away from the defect's site.", "The defect's own relaxation in HSE06 gained 0.03 eV at +1, 0.03 eV at 0, 0.06 eV at −1, 0.02 eV at −2 and 0.02 eV at −3. With self-interaction taken out, the study in r²SCAN traps a hole 2.60 eV from the valence-band top, at a charge of 0. Methods can differ by half an eV or more on such a carrier, even on one structure.", "The following capture's numbers are only for information, and aren't settled, since one of its two states isn't counted as stable. At a charge of +1 the defect can capture an electron from the conduction-band bottom, which frees 2.91 eV. The atoms then move, by 4.6 amu^½ Å in mass-weighted distance, and give 2.02 eV to phonons, so the emission peaks at 0.89 eV. Of that relaxation, 0.22 eV is the correction for the cell's size, mostly for the ions' polarisation beyond it. The motion and its forces are only those within the cell. By the forces that set off that motion, the phonons' mean energy is 71 meV, and so the Huang–Rhys factor is 29. That makes the band 0.89 eV wide at half its height in the cold, and 0.95 eV at 300 K. The two states' parabolas cross 0.10 eV up, which is the classical barrier to capture without light. Any error in HSE06's gap passes into these energies. This capture is at the level (+1/0), 2.88 eV above the valence-band top and 2.91 eV below the conduction-band bottom. That isn't among the levels above, since the state at a charge of 0 misses being stable by 0.28 eV where it comes nearest. In that state, with one unpaired electron and 77% of the atoms' spin on one As and two N, it has 4 N at 1.84 to 2.01 Å, where Si had 4 N at 1.69 to 1.73 Å, and lies 0.3 Å off the site, and one N atom has moved 1.0 Å off its site.", "HSE06 often makes so wide a gap too narrow, by a few tenths of an eV or, in the widest, by over 2 eV, so levels may lie further from one edge or both than is given, and one just inside the true gap may be missed."]}, "run_times": {"this_property": ["Our DFT code, r²SCAN single point (14 atoms, 75 k-points): 8 s on 4 vCPUs (AMD EPYC).", "Our DFT code, HSE06 single point with band energies (14 atoms, 36 k-points, bands at 5 k-points): 26 s on 16 vCPUs (AMD EPYC).", "Our DFT code, r²SCAN single point with band energies (14 atoms, 144 k-points, bands at 4 k-points): 12 s on 4 vCPUs (AMD EPYC).", "Our DFT code, r²SCAN DFPT Γ-point phonons, permittivity and Born charges with their ground state (14 atoms, 75 k-points, 75-point k-mesh for the density and further k-points of its own for the field's response): 12 s on 16 vCPUs (AMD EPYC).", "pydefect, finite-size charge corrections, 45 runs: 1 to 5 s each on 4 vCPUs, summing to 1.8 min.", "Its runs, timed or not, include those on the perfect crystal, and the semilocal search for the defect's structures."]}}